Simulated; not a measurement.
{"film": "amorphous InGaZnO₄ of low density (4.75 g/cm³)", "defect": "an oxygen vacancy", "method": "Plane-wave PAW DFT in VASP 6.6.1, with the potentials In_d, Ga_d_GW, Zn, O and H, at 450 eV, in a periodic amorphous cell of about 72 metal atoms, made self-consistent at the one k-point (¼, ¼, ¼). Each run begins with a rough one in PBEsol, which in a charged cell gives a BRMIX warning, as it starts from neutral atoms. Every run is a single point at a structure that r²SCAN relaxed in our DFT code, in a cell that a learned potential had quenched. A defect's structure is a minimum from a search about one site. It needn't be the lowest there, nor its charge the stable one. The cell has one defect for about 100 O, and a uniform background cancels any charge. Its O are matched to the perfect film's by the least movement, which also names any vacant site, and a distance from the defect is from the nearest of that site and its H. r²SCAN and LAK are meta-GGAs, and HSE06 is a screened hybrid. A hyperfine coupling, as ESR or ENDOR sees it, is between the cell's one unpaired electron and a nucleus, with the atoms at rest, scalar relativity and no spin–orbit coupling. It has an isotropic (Fermi contact) part and a dipolar one, and its principal values include both. The core's polarisation is included for O, and left out for the metals. The nuclear g-factors are 5.586 for ¹H, −0.758 for ¹⁷O, 1.231 for ¹¹⁵In, 1.344 for ⁶⁹Ga and 0.350 for ⁶⁷Zn, from PySCF's table. An atom's spin is that within its own sphere, so the atoms' spins add up to less than one, and H's small sphere holds only about 37% of a neutral H atom's. The spread is the share of the atoms over which the spin lies, by the participation ratio of their spins' sizes. The pattern's standard deviation is that in field of all the ESR lines together, resolved splittings included, from the couplings of all the cell's In, Ga and H, taken as those isotopes, over all directions, at a g of 2 and in a much greater field. It isn't one line's width, and where one nucleus gives most of it, ESR may see separate lines. In, Ga and Zn count as bonded to O within 2.65, 2.35 and 2.5 Å, and to H within 2.45, 2.2 and 2.25, and H to O within 1.3.", "film's_making": "The film is modelled by 8 cubic, periodic and stoichiometric cells of 168 atoms, with no surface and no hydrogen of their own. A learned potential cooled each from a melt, at 10 K/ps from 1,900 to 700 K, in a swollen box that it then released, which left it less dense, with wider voids. r²SCAN relaxed the cells to zero pressure, though a cube keeps a shear stress of about 1 GPa, and aged them: it put a vacancy (neutral, and +2) or a proton at each O, or a hydride beside each metal atom, relaxed, undid that and relaxed again, and kept any form that was over 0.04 eV lower with no O–O or metal–metal bond. A wider search can still find lower ones. A sputtered or ALD film isn't made so, and its structure may differ.", "known_errors": "Such a form is almost never the stable one, and many sites have none. Of about 2,100, 99% lay over the mean of the two neighbouring charges in HSE06, and a neutral H atom by 1.7 to 3.2 eV. In eight small radicals in r²SCAN, each element's largest principal values were on average within 3% of those of PySCF with all electrons. In another, whose spin lies in a p orbital of O, r²SCAN's isotropic part there was 50% too large, and HSE06's 4%. At a Zn with spin in its d shell, the core's term that is left out can exceed the isotropic coupling. In six defects' cells in r²SCAN, four k-points moved the largest isotropic coupling by at most 3%, though in three the gap closed, so a larger cell, which wasn't tried, might not hold the electron so. LAK's and HSE06's values are at r²SCAN's structure, and would differ at their own. No second code has repeated a film.", "lab_check": "Against the largest principal values at ten nuclei, of interstitial Zn in ZnSe, H in CaF₂, muonium in MgO and the radicals ZnH, GaO and InO, HSE06's median miss was 5%, with eight within 30%, which passes our bars of 15% and three quarters. r²SCAN's was 5%, and LAK's 6%. But the only Ga and In among them, in GaO and InO, were 46 and 68% too small in HSE06, 30 and 44% in r²SCAN, and 10 and 12% in LAK. We found no measured coupling of a vacancy, or in a film.", "series": "Hyperfine couplings: oxygen vacancies in amorphous InGaZnO₄ of low density (4.75 g/cm³)", "cell": {"name": "cell 6, site 152", "atoms_with_no_defect": "In24 Ga24 Zn24 O96", "side_Å": 13.84, "film's_density_g/cm³": 4.75}, "charge": "+1", "metals_about_the_vacant_site_in_the_perfect_film": "InGa", "atoms_within_4_Å_of_the_defect_or_described_below,_by_their_numbers_in_this_cell,_xyz_in_Å": "the vacant site: 0.00 0.00 0.00; Ga 33: -0.68 1.15 -1.29; In 19: -0.88 -1.67 0.34; O 152: 1.69 0.17 2.19; O 100: 0.89 -2.66 0.83; O 155: -0.66 2.88 -0.72; O 97: -0.71 -2.50 -1.58; O 157: 0.56 1.45 -2.69; In 10: 2.50 -1.47 1.27; O 89: -2.39 1.02 -1.93; O 137: 2.04 -1.15 -2.50; Zn 62: 1.99 2.00 2.14; O 126: -1.83 -2.23 2.15; Zn 60: 0.63 -2.47 -2.92; Ga 43: 1.34 0.11 -3.66; Ga 25: -3.00 2.75 -2.48", "about_this_form": ["The perfect film here is a lower form of the cell, to which the search for this defect led."], "electrons": "one more than O²⁻, OH⁻, H⁻ and H₂ need", "spin's_spread": {"r²SCAN": 0.049, "LAK": 0.051, "HSE06": 0.042}, "atom_with_the_most_spin_in_its_sphere": {"r²SCAN": "Ga 33", "LAK": "In 19", "HSE06": "Ga 33"}, "nuclei,_which_are_any_H_and_the_atoms_with_the_most_spin_or_contact_density": [{"nucleus": "⁶⁹Ga of atom 33", "neighbours": "O at 1.82, 1.83 and 1.90 Å; nearest metal In at 2.99 Å", "from_the_defect_Å": 1.85, "in_the_perfect_film": "O at 1.78, 1.85, 1.87 and 1.93 Å; nearest metal In at 3.01 Å", "moved_from_there_Å": 0.15, "spin_in_s,_p_and_d": {"r²SCAN": "0.053 0.079 0.007", "LAK": "0.051 0.073 0.006", "HSE06": "0.054 0.081 0.008"}, "isotropic_coupling_MHz": {"r²SCAN": 994, "LAK": 983, "HSE06": 984}, "principal_values_MHz": {"r²SCAN": [940, 942, 1100], "LAK": [927, 929, 1093], "HSE06": [929, 930, 1093]}}, {"nucleus": "¹¹⁵In of atom 19", "neighbours": "O at 2.08, 2.10, 2.11 and 2.38 Å; nearest metal Ga at 3.04 Å", "from_the_defect_Å": 1.92, "in_the_perfect_film": "O at 2.01, 2.11, 2.12, 2.13 and 2.37 Å; nearest metal Ga at 3.00 Å", "moved_from_there_Å": 0.16, "spin_in_s,_p_and_d": {"r²SCAN": "0.051 0.066 0.007", "LAK": "0.054 0.071 0.005", "HSE06": "0.060 0.068 0.008"}, "isotropic_coupling_MHz": {"r²SCAN": 1480, "LAK": 1442, "HSE06": 1646}, "principal_values_MHz": {"r²SCAN": [1407, 1411, 1623], "LAK": [1366, 1370, 1590], "HSE06": [1567, 1571, 1801]}}, {"nucleus": "¹⁷O of atom 97", "neighbours_(and_how_many_O_each_metal_has)": "Ga at 1.82 Å (4 O), Zn at 1.90 Å (4 O), In at 2.10 Å (4 O)", "from_the_defect_Å": 3.04, "in_the_perfect_film": "Ga at 1.81 Å (4 O), Zn at 1.90 Å (4 O), In at 2.13 Å (5 O)", "moved_from_there_Å": 0.37, "spin_in_s,_p_and_d": {"r²SCAN": "0.004 0.069 0.000", "LAK": "0.004 0.071 0.000", "HSE06": "0.005 0.066 0.000"}, "isotropic_coupling_MHz": {"r²SCAN": -35.1, "LAK": -38.7, "HSE06": -36.3}, "principal_values_MHz": {"r²SCAN": [-21.3, -21.7, -62.5], "LAK": [-25.5, -25.7, -64.8], "HSE06": [-22.8, -23.2, -62.9]}}, {"nucleus": "¹⁷O of atom 89", "neighbours_(and_how_many_O_each_metal_has)": "Ga at 1.83 Å (3 O), Ga at 1.91 Å (4 O), In at 2.17 Å (5 O)", "from_the_defect_Å": 3.24, "in_the_perfect_film": "Ga at 1.87 Å (4 O), Ga at 1.89 Å (4 O), In at 2.13 Å (5 O)", "moved_from_there_Å": 0.1, "spin_in_s,_p_and_d": {"r²SCAN": "0.005 0.056 0.000", "LAK": "0.005 0.061 0.000", "HSE06": "0.005 0.053 0.000"}, "isotropic_coupling_MHz": {"r²SCAN": -41.7, "LAK": -45.4, "HSE06": -40.4}, "principal_values_MHz": {"r²SCAN": [-30.0, -30.7, -64.3], "LAK": [-34.0, -34.4, -67.8], "HSE06": [-29.3, -30.0, -62.1]}}, {"nucleus": "⁶⁹Ga of atom 25", "neighbours": "O at 1.84, 1.85, 1.85 and 1.91 Å; nearest metal Ga at 3.06 Å", "from_the_defect_Å": 4.77, "in_the_perfect_film": "O at 1.85, 1.86, 1.88 and 1.89 Å; nearest metal Ga at 3.08 Å", "moved_from_there_Å": 0.11, "spin_in_s,_p_and_d": {"r²SCAN": "0.001 0.002 0.001", "LAK": "0.001 0.002 0.001", "HSE06": "0.001 0.002 0.001"}, "isotropic_coupling_MHz": {"r²SCAN": 18.2, "LAK": 17.2, "HSE06": 16.7}, "principal_values_MHz": {"r²SCAN": [15.6, 16.0, 23.0], "LAK": [14.5, 14.7, 22.3], "HSE06": [14.3, 14.5, 21.2]}}, {"nucleus": "¹¹⁵In of atom 10", "neighbours": "O at 2.01, 2.05, 2.06 and 2.06 Å; nearest metal Ga at 3.16 Å", "from_the_defect_Å": 3.16, "in_the_perfect_film": "O at 2.01, 2.02, 2.10 and 2.10 Å; nearest metal Ga at 3.04 Å", "moved_from_there_Å": 0.14, "spin_in_s,_p_and_d": {"r²SCAN": "-0.001 -0.001 0.000", "LAK": "-0.001 -0.001 0.000", "HSE06": "-0.001 -0.001 0.000"}, "isotropic_coupling_MHz": {"r²SCAN": -22.0, "LAK": -24.5, "HSE06": -19.2}, "principal_values_MHz": {"r²SCAN": [-21.3, -21.8, -22.9], "LAK": [-23.6, -24.4, -25.6], "HSE06": [-18.5, -18.9, -20.1]}}], "ESR_pattern's_standard_deviation_mT": {"whole": {"r²SCAN": 157.4, "LAK": 153.5, "HSE06": 173.8}, "without_the_nucleus_that_adds_most": {"r²SCAN": 40.0, "LAK": 39.5, "HSE06": 39.5}}, "run_times": ["r²SCAN single point with spin, and hyperfine couplings, in VASP (167 atoms): 3,601 s on 16 vCPUs (Intel Xeon).", "LAK single point with spin, and hyperfine couplings, in VASP (167 atoms): 2,910 s on 16 vCPUs (AMD EPYC).", "HSE06 single point with spin, and hyperfine couplings, in VASP (167 atoms): 3,391 s on 32 vCPUs (AMD EPYC)."]}